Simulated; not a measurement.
{"material": "amorphous Al₄₁B₃₇Mg₂₂ oxide", "nominal_atomic_percent": {"Al": 17.15, "B": 15.48, "Mg": 9.21, "O": 58.16}, "how_its_cells_were_made": "The learned potential PET-MAD-S 1.6 cooled 6 melts of about 98 atoms (starting temperature 3300 to 3700 K) at 90 to 100 K/ps, with its pressure corrected to DFT's, to 45% of their starting temperature, and then to 300 K in a few ps. VASP, in r²SCAN+rVV10 without spin, then relaxed each glass's atoms and volume at 0 K. Springs kept the hot anions from pairing. So fast a quench leaves more disorder than a real glass has, and the composition may really crystallise or unmix.", "cell": "Number 1 of 6. One cell's values scatter about the glass's.", "atoms_in_the_cell": {"Al": 17, "B": 15, "Mg": 9, "O": 57}, "structure": {"method": "A learned potential's quench, last relaxed in r²SCAN+rVV10 by our DFT code.", "cubic_cell_side_angstrom": 10.312, "positions_angstrom": {"Al": [[4.79, 3.72, 9.42], [0.04, 4.15, 8.05], [6.04, 1.29, 8.41], [5.71, 1.87, 3.48], [9.23, 9.85, 6.37], [8.48, 2.34, 10.03], [1.81, 8.27, 5.23], [2.27, 9.57, 2.48], [7.82, 9.04, 3.26], [9.35, 7.37, 1.23], [3.99, 3.92, 4.77], [1.08, 1.42, 1.21], [8.67, 1.75, 2.36], [4.38, 8.0, 0.79], [1.69, 5.33, 5.88], [1.91, 0.31, 6.5], [1.43, 8.49, 10.25]], "B": [[3.83, 6.2, 4.47], [1.91, 2.21, 8.97], [3.64, 4.93, 7.25], [9.42, 8.79, 8.94], [8.06, 0.86, 4.92], [0.35, 3.75, 2.76], [5.11, 9.44, 3.01], [6.46, 3.48, 1.3], [6.44, 2.9, 5.97], [8.7, 6.19, 7.4], [6.38, 7.08, 7.55], [7.53, 5.46, 2.33], [2.55, 1.71, 3.96], [4.14, 5.73, 0.81], [5.52, 8.93, 9.01]], "Mg": [[9.22, 3.26, 5.34], [6.85, 5.66, 5.2], [3.47, 0.32, 9.27], [9.56, 6.45, 4.34], [4.16, 7.77, 6.69], [3.28, 3.0, 1.59], [7.52, 9.88, 0.38], [1.68, 6.46, 2.61], [6.96, 5.73, 9.99]], "O": [[6.39, 1.91, 6.87], [5.77, 9.01, 0.04], [3.64, 7.47, 4.79], [2.71, 5.32, 4.26], [8.78, 8.44, 10.16], [9.71, 1.53, 0.81], [6.36, 3.85, 10.15], [3.2, 3.97, 6.35], [2.87, 9.18, 6.45], [1.62, 8.39, 3.48], [8.01, 9.76, 4.92], [4.71, 4.76, 8.05], [1.31, 9.89, 1.04], [6.43, 4.67, 2.1], [9.09, 7.93, 2.9], [7.91, 5.69, 3.59], [4.61, 2.03, 9.12], [7.77, 2.85, 1.33], [8.59, 6.34, 6.08], [2.09, 0.98, 2.85], [2.92, 6.09, 7.11], [2.28, 1.42, 5.21], [5.43, 2.55, 1.86], [5.22, 10.02, 8.26], [4.96, 5.42, 4.52], [3.17, 8.66, 9.94], [8.92, 1.3, 5.88], [0.75, 7.19, 0.93], [3.34, 2.77, 3.57], [0.31, 5.06, 3.1], [4.01, 9.16, 2.16], [8.17, 6.03, 1.2], [7.45, 6.46, 8.17], [0.54, 9.65, 5.86], [6.03, 7.09, 6.28], [1.24, 3.2, 1.85], [7.5, 1.68, 3.97], [0.45, 8.8, 8.85], [0.39, 4.15, 6.28], [2.0, 1.13, 8.08], [3.4, 6.55, 1.62], [8.65, 9.2, 7.87], [0.88, 6.81, 5.42], [7.38, 1.08, 9.51], [8.07, 0.07, 2.17], [9.76, 2.83, 3.37], [9.71, 5.8, 8.2], [7.38, 3.85, 5.87], [5.06, 0.29, 3.69], [2.34, 1.79, 10.29], [5.44, 7.71, 8.38], [5.43, 2.85, 4.95], [5.2, 6.43, 0.29], [9.11, 3.18, 8.72], [1.53, 3.46, 8.74], [6.15, 8.57, 2.94], [3.81, 4.45, 0.44]]}}, "density": {"method": "The volume that VASP's r²SCAN+rVV10 gave after the learned potential's quench.", "known_error": "It was 4% from the measured density (root mean square) in 45 oxide glasses and dense films.", "g_per_cm3": 2.65}, "thermal_conductivity": {"method": "Calculated by the harmonic theory of Allen and Feldman, in r²SCAN+rVV10 without spin, by our plane-wave PAW DFT code. That relaxed the cell's atoms again at its volume, to 0.003 eV/Å, and found its force constants by perturbation theory, at 500 eV and Γ. They were interpolated to 4×4×4 wavevectors, with the long-ranged forces of the Born charges. A mode's diffusivity sums its couplings to the others by the heat flux, and we gave that sum's delta function a Gaussian's standard deviation of 1.6 meV, which is four spacings of the lower half of the modes. The modes have Bose–Einstein statistics, and the structure is frozen at every temperature. Anharmonicity, the long free paths of sound waves, any electrons' heat and a film's interfaces are left out.", "known_error": "It usually reads low, and it failed its check on films. For about 55 bulk oxide glasses at room temperature, it gave a median 0.8 of the measured value, and 0.65 to 1.1 for eight in ten. About a quarter of those were measured as diffusivities, which we multiplied by our own heat capacities. For 19 oxide and nitride films the median was 0.8 too, but that range was 0.5 to 1.6, and it predicted the changes between one laboratory's films no better than assuming none. In–Zn and In–Ga–Zn oxides read 0.45 to 0.75, and no oxide of Hf or Zr could be checked. Other temperatures are nearly unchecked, and the cold values can be much lower still, as Si₃N₄'s was at 100 K.", "at_300_k_w_per_m_k": 1.01, "along_x_y_and_z_at_300_k_w_per_m_k": [1.04, 1.01, 0.984], "by_temperature_w_per_m_k": {"100 K": 0.465, "150 K": 0.679, "200 K": 0.83, "250 K": 0.936, "300 K": 1.01, "400 K": 1.11, "500 K": 1.17, "600 K": 1.21}}, "dielectric_response": {"method": "Perturbation theory in r²SCAN+rVV10 by our DFT code, on a shifted 2×2×2 mesh, with the ions' part from the harmonic modes at Γ. One soft mode can dominate that part in a cell.", "known_error": "These weren't themselves checked against measurements. In 356 oxide cells both constants were a median 2% above those of a method in VASP, whose static constant erred by about 25% against measured oxides. That one was 1.6 to 1.8 times too high for five of nine films with much La or Zr, and only 0.4 to 0.6 of the four highest measured constants, those of Nb₂O₅, SrTa₂O₆, LaLuO₃ and a bismuth borate.", "electronic_dielectric_constant": 2.55, "static_dielectric_constant": 6.01, "mean_born_charges_e": {"Al": 2.67, "B": 2.09, "Mg": 2.06, "O": -1.67}}, "run_times": ["r²SCAN+rVV10 relaxation, perturbation theory with a field and Allen–Feldman sums in our DFT code (98 atoms): 383 s on 16 vCPUs (AMD EPYC)."]}